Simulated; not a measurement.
{"material": "amorphous Lu₀.₈Hf₀.₂O₁.₆ on GaN", "family": "amorphous insulators on GaN and silicon carbide", "design": {"channel": "GaN", "host": "Lu", "guest": "Hf", "share": 0.2, "nitrogen": 0}, "what": "one periodic stack of amorphous Lu₀.₈Hf₀.₂O₁.₆ and GaN(0001), with two interfaces", "formula": "Ga120Hf8Lu32H18N120O73", "method": "Quenched from the melt with the learned potential PET-MAD, and partly relaxed in r²SCAN with the channel's inner planes held. The barriers use this stack's line-up, HSE06 edges for the channel, and dielectric-dependent PBE0 edges for the vibrating glass. The channel is two mirrored halves, whose backs are capped with hydrogen and face each other across a gap.", "check_against_measurements": {"summary": "Barriers for holes were compared with 18 photoemission values from three groups, mostly of simple oxides on GaN. A change of insulator within one group's values was 0.63 eV off, against 1.03 eV for predicting no change, but among the metal oxides alone it was hardly better than predicting no change. Barriers for electrons failed the same check (1.6 eV off, no better than no change), and oxynitrides, the interface's own dipole and the other properties are unchecked.", "properties": {"barrier for holes": {"bar": "missed, with an error in a change of 0.63 eV, where 0.5 was allowed and predicting no change gives 1.03", "least_change_taken_as_resolved": "0.65 eV"}}, "failed": {"barrier for electrons": "an error in a change of 1.63 eV, against a bar of 0.50 and 1.60 for predicting no change"}}, "caveats": ["The hybrid's gaps of these glasses can miss those of real films by about 2 eV either way. Silica's is 9.9 eV against a measured 8.9 (Afanas'ev and Stesmans, 2000), and MgO's barriers on GaN are 2.3 eV for holes and 0.1 for electrons, against a measured 1.2 and 2.8 (Supardan and colleagues, 2019)."], "caution": "Some of these results are doubtful; see the notes after them.", "quench_ps": 13.8, "barriers_ev": {"electrons": 1.63, "holes": 1.03}, "r2scan_gap_at_one_k_point_ev": 2.408, "largest_force_left_ev_angstrom": 0.105, "structure_from_learned_potential": {"lattice_angstrom": [[9.567, 5.524, 0.0], [-9.567, 5.524, 0.0], [0.0, 0.0, 44.89]], "sites_fractional": [["Ga", 0.0029, 0.5025, 0.6257], ["Ga", 0.1682, 0.837, 0.6232], ["Ga", 0.0096, 0.0098, 0.6251], ["Ga", 0.1758, 0.3418, 0.6242], ["Ga", 0.3381, 0.6774, 0.6263], ["Ga", 0.3382, 0.1742, 0.6247], ["Ga", 0.5053, 0.5078, 0.6159], ["Ga", 0.6708, 0.8422, 0.6243], ["Ga", 0.5051, 0.0071, 0.6267], ["Ga", 0.6732, 0.3413, 0.6266], ["Ga", 0.8395, 0.6757, 0.6268], ["Ga", 0.8376, 0.1717, 0.6256], ["N", 0.1692, 0.6693, 0.6105], ["N", 0.3383, 0.0067, 0.6112], ["N", 0.1735, 0.1748, 0.61], ["N", 0.3401, 0.5118, 0.6099], ["N", 0.5039, 0.8406, 0.6106], ["N", 0.5063, 0.3399, 0.6106], ["N", 0.6732, 0.6746, 0.6104], ["N", 0.8401, 0.0066, 0.6109], ["N", 0.671, 0.1746, 0.6113], ["N", 0.8377, 0.5081, 0.6119], ["N", 0.0013, 0.839, 0.6103], ["N", 0.0058, 0.3378, 0.6108], ["Ga", 0.1667, 0.6664, 0.5673], ["Ga", 0.3345, 0.0006, 0.5675], ["Ga", 0.167, 0.1671, 0.5669], ["Ga", 0.3319, 0.5016, 0.5661], ["Ga", 0.5, 0.8343, 0.5674], ["Ga", 0.5009, 0.3318, 0.5663], ["Ga", 0.6703, 0.6702, 0.5662], ["Ga", 0.8348, 0.0016, 0.5674], ["Ga", 0.6672, 0.1673, 0.5678], ["Ga", 0.8341, 0.5012, 0.568], ["Ga", 0.9999, 0.834, 0.5672], ["Ga", 0.0001, 0.3337, 0.5675], ["N", 0.0, 0.5, 0.5529], ["N", 0.1667, 0.8333, 0.5529], ["N", 0.0, 0.0, 0.5529], ["N", 0.1667, 0.3333, 0.5529], ["N", 0.3333, 0.6667, 0.5529], ["N", 0.3333, 0.1667, 0.5529], ["N", 0.5, 0.5, 0.5529], ["N", 0.6667, 0.8333, 0.5529], ["N", 0.5, 0.0, 0.5529], ["N", 0.6667, 0.3333, 0.5529], ["N", 0.8333, 0.6667, 0.5529], ["N", 0.8333, 0.1667, 0.5529], ["Ga", 0.0, 0.5, 0.5093], ["Ga", 0.1667, 0.8333, 0.5093], ["Ga", 0.0, 0.0, 0.5093], ["Ga", 0.1667, 0.3333, 0.5093], ["Ga", 0.3333, 0.6667, 0.5093], ["Ga", 0.3333, 0.1667, 0.5093], ["Ga", 0.5, 0.5, 0.5093], ["Ga", 0.6667, 0.8333, 0.5093], ["Ga", 0.5, 0.0, 0.5093], ["Ga", 0.6667, 0.3333, 0.5093], ["Ga", 0.8333, 0.6667, 0.5093], ["Ga", 0.8333, 0.1667, 0.5093], ["N", 0.1667, 0.6667, 0.4951], ["N", 0.3333, 1.0, 0.4951], ["N", 0.1667, 0.1667, 0.4951], ["N", 0.3333, 0.5, 0.4951], ["N", 0.5, 0.8333, 0.4951], ["N", 0.5, 0.3333, 0.4951], ["N", 0.6667, 0.6667, 0.4951], ["N", 0.8333, 1.0, 0.4951], ["N", 0.6667, 0.1667, 0.4951], ["N", 0.8333, 0.5, 0.4951], ["N", 0.0, 0.8333, 0.4951], ["N", 1.0, 0.3333, 0.4951], ["Ga", 0.1667, 0.6667, 0.4515], ["Ga", 0.3333, 1.0, 0.4515], ["Ga", 0.1667, 0.1667, 0.4515], ["Ga", 0.3333, 0.5, 0.4515], ["Ga", 0.5, 0.8333, 0.4515], ["Ga", 0.5, 0.3333, 0.4515], ["Ga", 0.6667, 0.6667, 0.4515], ["Ga", 0.8333, 1.0, 0.4515], ["Ga", 0.6667, 0.1667, 0.4515], ["Ga", 0.8333, 0.5, 0.4515], ["Ga", 0.0, 0.8333, 0.4515], ["Ga", 1.0, 0.3333, 0.4515], ["N", 0.0, 0.5, 0.4372], ["N", 0.1667, 0.8333, 0.4372], ["N", 0.0, 0.0, 0.4372], ["N", 0.1667, 0.3333, 0.4372], ["N", 0.3333, 0.6667, 0.4372], ["N", 0.3333, 0.1667, 0.4372], ["N", 0.5, 0.5, 0.4372], ["N", 0.6667, 0.8333, 0.4372], ["N", 0.5, 0.0, 0.4372], ["N", 0.6667, 0.3333, 0.4372], ["N", 0.8333, 0.6667, 0.4372], ["N", 0.8333, 0.1667, 0.4372], ["Ga", 0.0, 0.5, 0.3936], ["Ga", 0.1667, 0.8333, 0.3936], ["Ga", 0.0, 0.0, 0.3936], ["Ga", 0.1667, 0.3333, 0.3936], ["Ga", 0.3333, 0.6667, 0.3936], ["Ga", 0.3333, 0.1667, 0.3936], ["Ga", 0.5, 0.5, 0.3936], ["Ga", 0.6667, 0.8333, 0.3936], ["Ga", 0.5, 0.0, 0.3936], ["Ga", 0.6667, 0.3333, 0.3936], ["Ga", 0.8333, 0.6667, 0.3936], ["Ga", 0.8333, 0.1667, 0.3936], ["N", 0.1667, 0.6667, 0.3793], ["N", 0.3333, 1.0, 0.3793], ["N", 0.1667, 0.1667, 0.3793], ["N", 0.3333, 0.5, 0.3793], ["N", 0.5, 0.8333, 0.3793], ["N", 0.5, 0.3333, 0.3793], ["N", 0.6667, 0.6667, 0.3793], ["N", 0.8333, 1.0, 0.3793], ["N", 0.6667, 0.1667, 0.3793], ["N", 0.8333, 0.5, 0.3793], ["N", 0.0, 0.8333, 0.3793], ["N", 1.0, 0.3333, 0.3793], ["H", 0.3333, 1.0, 0.3566], ["H", 0.1667, 0.1667, 0.3566], ["H", 0.3333, 0.5, 0.3566], ["H", 0.5, 0.8333, 0.3566], ["H", 0.6667, 0.6667, 0.3566], ["H", 0.6667, 0.1667, 0.3566], ["H", 0.8333, 0.5, 0.3566], ["H", 0.0, 0.8333, 0.3566], ["H", 1.0, 0.3333, 0.3566], ["Ga", 0.999, 0.4883, 0.0011], ["Ga", 0.1443, 0.8119, 0.0013], ["Ga", 0.993, 0.9948, 0.0027], ["Ga", 0.1598, 0.3235, 0.0001], ["Ga", 0.3276, 0.6615, 0.9992], ["Ga", 0.3277, 0.1557, 0.9986], ["Ga", 0.4898, 0.4933, 0.9994], ["Ga", 0.658, 0.8266, 0.0029], ["Ga", 0.4919, 0.9918, 0.9997], ["Ga", 0.6626, 0.3315, 0.9986], ["Ga", 0.8215, 0.664, 0.0037], ["Ga", 0.8228, 0.1575, 0.9994], ["N", 0.161, 0.6562, 0.0152], ["N", 0.3201, 0.9857, 0.0128], ["N", 0.1646, 0.1599, 0.0141], ["N", 0.324, 0.4931, 0.0141], ["N", 0.492, 0.8284, 0.0149], ["N", 0.4937, 0.3257, 0.013], ["N", 0.6527, 0.6572, 0.0161], ["N", 0.8263, 0.9951, 0.0153], ["N", 0.6574, 0.1627, 0.0134], ["N", 0.8307, 0.4967, 0.0132], ["N", 0.99, 0.828, 0.0163], ["N", 0.9925, 0.3202, 0.0149], ["Ga", 0.1667, 0.6654, 0.0582], ["Ga", 0.3319, 0.9984, 0.0572], ["Ga", 0.1674, 0.1665, 0.0578], ["Ga", 0.3324, 0.4996, 0.0575], ["Ga", 0.4984, 0.8327, 0.0581], ["Ga", 0.4994, 0.3325, 0.0571], ["Ga", 0.6642, 0.6651, 0.0589], ["Ga", 0.8326, 0.0002, 0.0584], ["Ga", 0.6657, 0.1664, 0.0573], ["Ga", 0.8331, 0.4988, 0.0577], ["Ga", 0.9995, 0.8331, 0.0591], ["Ga", 0.9994, 0.3314, 0.058], ["N", 0.0, 0.5, 0.0721], ["N", 0.1667, 0.8333, 0.0721], ["N", 0.0, 0.0, 0.0721], ["N", 0.1667, 0.3333, 0.0721], ["N", 0.3333, 0.6667, 0.0721], ["N", 0.3333, 0.1667, 0.0721], ["N", 0.5, 0.5, 0.0721], ["N", 0.6667, 0.8333, 0.0721], ["N", 0.5, 0.0, 0.0721], ["N", 0.6667, 0.3333, 0.0721], ["N", 0.8333, 0.6667, 0.0721], ["N", 0.8333, 0.1667, 0.0721], ["Ga", 0.0, 0.5, 0.1157], ["Ga", 0.1667, 0.8333, 0.1157], ["Ga", 0.0, 0.0, 0.1157], ["Ga", 0.1667, 0.3333, 0.1157], ["Ga", 0.3333, 0.6667, 0.1157], ["Ga", 0.3333, 0.1667, 0.1157], ["Ga", 0.5, 0.5, 0.1157], ["Ga", 0.6667, 0.8333, 0.1157], ["Ga", 0.5, 0.0, 0.1157], ["Ga", 0.6667, 0.3333, 0.1157], ["Ga", 0.8333, 0.6667, 0.1157], ["Ga", 0.8333, 0.1667, 0.1157], ["N", 0.1667, 0.6667, 0.13], ["N", 0.3333, 1.0, 0.13], ["N", 0.1667, 0.1667, 0.13], ["N", 0.3333, 0.5, 0.13], ["N", 0.5, 0.8333, 0.13], ["N", 0.5, 0.3333, 0.13], ["N", 0.6667, 0.6667, 0.13], ["N", 0.8333, 1.0, 0.13], ["N", 0.6667, 0.1667, 0.13], ["N", 0.8333, 0.5, 0.13], ["N", 0.0, 0.8333, 0.13], ["N", 1.0, 0.3333, 0.13], ["Ga", 0.1667, 0.6667, 0.1736], ["Ga", 0.3333, 1.0, 0.1736], ["Ga", 0.1667, 0.1667, 0.1736], ["Ga", 0.3333, 0.5, 0.1736], ["Ga", 0.5, 0.8333, 0.1736], ["Ga", 0.5, 0.3333, 0.1736], ["Ga", 0.6667, 0.6667, 0.1736], ["Ga", 0.8333, 1.0, 0.1736], ["Ga", 0.6667, 0.1667, 0.1736], ["Ga", 0.8333, 0.5, 0.1736], ["Ga", 0.0, 0.8333, 0.1736], ["Ga", 1.0, 0.3333, 0.1736], ["N", 0.0, 0.5, 0.1878], ["N", 0.1667, 0.8333, 0.1878], ["N", 0.0, 0.0, 0.1878], ["N", 0.1667, 0.3333, 0.1878], ["N", 0.3333, 0.6667, 0.1878], ["N", 0.3333, 0.1667, 0.1878], ["N", 0.5, 0.5, 0.1878], ["N", 0.6667, 0.8333, 0.1878], ["N", 0.5, 0.0, 0.1878], ["N", 0.6667, 0.3333, 0.1878], ["N", 0.8333, 0.6667, 0.1878], ["N", 0.8333, 0.1667, 0.1878], ["Ga", 0.0, 0.5, 0.2314], ["Ga", 0.1667, 0.8333, 0.2314], ["Ga", 0.0, 0.0, 0.2314], ["Ga", 0.1667, 0.3333, 0.2314], ["Ga", 0.3333, 0.6667, 0.2314], ["Ga", 0.3333, 0.1667, 0.2314], ["Ga", 0.5, 0.5, 0.2314], ["Ga", 0.6667, 0.8333, 0.2314], ["Ga", 0.5, 0.0, 0.2314], ["Ga", 0.6667, 0.3333, 0.2314], ["Ga", 0.8333, 0.6667, 0.2314], ["Ga", 0.8333, 0.1667, 0.2314], ["N", 0.1667, 0.6667, 0.2457], ["N", 0.3333, 1.0, 0.2457], ["N", 0.1667, 0.1667, 0.2457], ["N", 0.3333, 0.5, 0.2457], ["N", 0.5, 0.8333, 0.2457], ["N", 0.5, 0.3333, 0.2457], ["N", 0.6667, 0.6667, 0.2457], ["N", 0.8333, 1.0, 0.2457], ["N", 0.6667, 0.1667, 0.2457], ["N", 0.8333, 0.5, 0.2457], ["N", 0.0, 0.8333, 0.2457], ["N", 1.0, 0.3333, 0.2457], ["H", 0.3333, 1.0, 0.2684], ["H", 0.1667, 0.1667, 0.2684], ["H", 0.3333, 0.5, 0.2684], ["H", 0.5, 0.8333, 0.2684], ["H", 0.6667, 0.6667, 0.2684], ["H", 0.6667, 0.1667, 0.2684], ["H", 0.8333, 0.5, 0.2684], ["H", 0.0, 0.8333, 0.2684], ["H", 1.0, 0.3333, 0.2684], ["O", 0.0061, 0.4953, 0.6668], ["O", 0.1643, 0.2754, 0.7194], ["O", 0.7176, 0.8611, 0.7256], ["O", 0.2133, 0.3726, 0.664], ["O", 0.5705, 0.9713, 0.7832], ["O", 0.3665, 0.7979, 0.8379], ["Lu", 0.7504, 0.5182, 0.6991], ["Lu", 0.272, 0.9043, 0.939], ["O", 0.7194, 0.6008, 0.8446], ["Lu", 0.2098, 0.0076, 0.6896], ["O", 0.3394, 0.6981, 0.6671], ["O", 0.7981, 0.67, 0.9628], ["Lu", 0.3049, 0.4863, 0.9326], ["O", 0.0418, 0.948, 0.7255], ["O", 0.9903, 0.458, 0.9605], ["O", 0.9754, 0.1048, 0.7703], ["O", 0.2276, 0.4331, 0.8358], ["Lu", 0.5116, 0.8192, 0.9302], ["O", 0.0099, 0.8285, 0.8452], ["Lu", 0.0352, 0.2659, 0.8046], ["Lu", 0.1451, 0.2646, 0.8696], ["O", 0.8623, 0.2269, 0.7239], ["O", 0.5719, 0.0212, 0.7254], ["Hf", 0.8212, 0.8329, 0.9392], ["Lu", 0.6462, 0.1631, 0.9306], ["Lu", 0.6031, 0.3779, 0.8624], ["O", 0.0936, 0.7602, 0.9615], ["Lu", 0.1659, 0.7887, 0.8196], ["O", 0.5216, 0.0139, 0.6673], ["O", 0.1501, 0.943, 0.9075], ["Hf", 0.068, 0.8049, 0.751], ["O", 0.4602, 0.4726, 0.959], ["O", 0.7203, 0.8082, 0.7891], ["O", 0.9452, 0.2336, 0.8487], ["O", 0.1351, 0.4363, 0.8966], ["O", 0.5625, 0.5015, 0.7822], ["O", 0.9408, 0.6345, 0.7275], ["O", 0.2392, 0.8651, 0.7215], ["O", 0.0321, 0.0169, 0.6662], ["Lu", 0.8521, 0.8733, 0.6896], ["Lu", 0.4385, 0.9797, 0.8697], ["Hf", 0.1482, 0.1403, 0.7502], ["O", 0.7023, 0.3519, 0.7326], ["O", 0.8016, 0.1492, 0.9587], ["O", 0.4271, 0.3211, 0.8351], ["Lu", 0.9758, 0.291, 0.9326], ["O", 0.5917, 0.996, 0.9015], ["Hf", 0.641, 0.6809, 0.8784], ["O", 0.1261, 0.1395, 0.8317], ["O", 0.0783, 0.4562, 0.7839], ["O", 0.982, 0.9834, 0.9612], ["O", 0.9618, 0.7347, 0.79], ["O", 0.1542, 0.8311, 0.6637], ["Lu", 0.0325, 0.3287, 0.6909], ["Lu", 0.9114, 0.4032, 0.7514], ["O", 0.6589, 0.8222, 0.9622], ["Lu", 0.5644, 0.8324, 0.8179], ["Lu", 0.2506, 0.6061, 0.7591], ["O", 0.936, 0.5606, 0.8999], ["Lu", 0.9361, 0.4153, 0.8665], ["O", 0.862, 0.7505, 0.9025], ["O", 0.3464, 0.1944, 0.6655], ["O", 0.605, 0.5016, 0.899], ["O", 0.1952, 0.0046, 0.7768], ["O", 0.5172, 0.2027, 0.8963], ["O", 0.6721, 0.3519, 0.9559], ["Hf", 0.0335, 0.7617, 0.8841], ["O", 0.8258, 0.2301, 0.7842], ["Lu", 0.8825, 0.5527, 0.9435], ["O", 0.1488, 0.2998, 0.9585], ["Lu", 0.5222, 0.3353, 0.7534], ["O", 0.1009, 0.5058, 0.7232], ["O", 0.325, 0.132, 0.9565], ["O", 0.75, 0.3466, 0.8407], ["Lu", 0.4099, 0.9831, 0.7566], ["O", 0.3022, 0.9995, 0.8378], ["Hf", 0.286, 0.1389, 0.8133], ["O", 0.6751, 0.3535, 0.6679], ["O", 0.7035, 0.8496, 0.9063], ["O", 0.0948, 0.6363, 0.8542], ["O", 0.4811, 0.1724, 0.7858], ["O", 0.8201, 0.2597, 0.9008], ["Lu", 0.3503, 0.349, 0.6939], ["O", 0.6258, 0.0293, 0.8435], ["Lu", 0.5822, 0.6732, 0.7522], ["Lu", 0.7861, 0.0501, 0.8762], ["O", 0.4204, 0.6867, 0.7281], ["O", 0.2954, 0.3004, 0.9068], ["O", 0.9878, 0.1239, 0.9037], ["O", 0.8232, 0.6872, 0.6681], ["O", 0.4931, 0.6293, 0.8448], ["Lu", 0.1468, 0.1164, 0.9309], ["O", 0.5549, 0.4968, 0.7172], ["O", 0.2275, 0.7774, 0.7742], ["O", 0.3052, 0.809, 0.9007], ["O", 0.4454, 0.6407, 0.9005], ["O", 0.4215, 0.6384, 0.7875], ["Lu", 0.2884, 0.6215, 0.8664], ["O", 0.6762, 0.8432, 0.665], ["O", 0.2739, 0.2929, 0.7827], ["O", 0.3435, 0.1828, 0.7268], ["O", 0.7538, 0.861, 0.8484], ["Hf", 0.8326, 0.7646, 0.8192], ["Lu", 0.4867, 0.3358, 0.9299], ["Lu", 0.1598, 0.6737, 0.6901], ["O", 0.3343, 0.6654, 0.9582], ["Lu", 0.6542, 0.1747, 0.81], ["O", 0.8439, 0.1823, 0.6664], ["Lu", 0.6822, 0.1871, 0.6931], ["Lu", 0.7606, 0.0431, 0.754], ["O", 0.4826, 0.9806, 0.9578], ["Lu", 0.5228, 0.8427, 0.6939], ["Hf", 0.4099, 0.4781, 0.8121]]}, "structure_after_r2scan": {"lattice_angstrom": [[9.567, 5.524, 0.0], [-9.567, 5.524, 0.0], [0.0, 0.0, 44.89]], "sites_fractional": [["Ga", 0.0042, 0.5025, 0.6259], ["Ga", 0.1689, 0.8367, 0.6233], ["Ga", 0.0102, 0.0093, 0.6251], ["Ga", 0.1771, 0.3418, 0.6241], ["Ga", 0.3393, 0.6775, 0.6262], ["Ga", 0.3388, 0.1736, 0.6246], ["Ga", 0.5053, 0.5074, 0.6162], ["Ga", 0.6721, 0.842, 0.6243], ["Ga", 0.5065, 0.007, 0.6266], ["Ga", 0.6744, 0.3407, 0.6266], ["Ga", 0.8402, 0.6747, 0.6264], ["Ga", 0.8391, 0.1719, 0.6254], ["N", 0.1702, 0.6693, 0.6106], ["N", 0.3391, 0.0062, 0.6111], ["N", 0.1742, 0.1745, 0.6099], ["N", 0.3406, 0.512, 0.6097], ["N", 0.5053, 0.8407, 0.6106], ["N", 0.5073, 0.3399, 0.6106], ["N", 0.6737, 0.6739, 0.6104], ["N", 0.8411, 0.0065, 0.6107], ["N", 0.6723, 0.1745, 0.6111], ["N", 0.8388, 0.5074, 0.6117], ["N", 0.0023, 0.8387, 0.6102], ["N", 0.0073, 0.3383, 0.6107], ["Ga", 0.1668, 0.6664, 0.5675], ["Ga", 0.3346, 0.0005, 0.5676], ["Ga", 0.167, 0.1671, 0.5671], ["Ga", 0.332, 0.5017, 0.5662], ["Ga", 0.5002, 0.8344, 0.5676], ["Ga", 0.5011, 0.3318, 0.5665], ["Ga", 0.6703, 0.6701, 0.5664], ["Ga", 0.835, 0.0017, 0.5676], ["Ga", 0.6673, 0.1672, 0.5679], ["Ga", 0.8344, 0.5011, 0.5681], ["Ga", 0.0, 0.834, 0.5673], ["Ga", 0.0003, 0.3338, 0.5676], ["N", 0.0, 0.5, 0.5529], ["N", 0.1667, 0.8333, 0.5529], ["N", 0.0, 0.0, 0.5529], ["N", 0.1667, 0.3333, 0.5529], ["N", 0.3333, 0.6667, 0.5529], ["N", 0.3333, 0.1667, 0.5529], ["N", 0.5, 0.5, 0.5529], ["N", 0.6667, 0.8333, 0.5529], ["N", 0.5, 0.0, 0.5529], ["N", 0.6667, 0.3333, 0.5529], ["N", 0.8333, 0.6667, 0.5529], ["N", 0.8333, 0.1667, 0.5529], ["Ga", 0.0, 0.5, 0.5093], ["Ga", 0.1667, 0.8333, 0.5093], ["Ga", 0.0, 0.0, 0.5093], ["Ga", 0.1667, 0.3333, 0.5093], ["Ga", 0.3333, 0.6667, 0.5093], ["Ga", 0.3333, 0.1667, 0.5093], ["Ga", 0.5, 0.5, 0.5093], ["Ga", 0.6667, 0.8333, 0.5093], ["Ga", 0.5, 0.0, 0.5093], ["Ga", 0.6667, 0.3333, 0.5093], ["Ga", 0.8333, 0.6667, 0.5093], ["Ga", 0.8333, 0.1667, 0.5093], ["N", 0.1667, 0.6667, 0.4951], ["N", 0.3333, 1.0, 0.4951], ["N", 0.1667, 0.1667, 0.4951], ["N", 0.3333, 0.5, 0.4951], ["N", 0.5, 0.8333, 0.4951], ["N", 0.5, 0.3333, 0.4951], ["N", 0.6667, 0.6667, 0.4951], ["N", 0.8333, 1.0, 0.4951], ["N", 0.6667, 0.1667, 0.4951], ["N", 0.8333, 0.5, 0.4951], ["N", 0.0, 0.8333, 0.4951], ["N", 1.0, 0.3333, 0.4951], ["Ga", 0.1667, 0.6667, 0.4515], ["Ga", 0.3333, 1.0, 0.4515], ["Ga", 0.1667, 0.1667, 0.4515], ["Ga", 0.3333, 0.5, 0.4515], ["Ga", 0.5, 0.8333, 0.4515], ["Ga", 0.5, 0.3333, 0.4515], ["Ga", 0.6667, 0.6667, 0.4515], ["Ga", 0.8333, 1.0, 0.4515], ["Ga", 0.6667, 0.1667, 0.4515], ["Ga", 0.8333, 0.5, 0.4515], ["Ga", 0.0, 0.8333, 0.4515], ["Ga", 1.0, 0.3333, 0.4515], ["N", 0.0, 0.5, 0.4372], ["N", 0.1667, 0.8333, 0.4372], ["N", 0.0, 0.0, 0.4372], ["N", 0.1667, 0.3333, 0.4372], ["N", 0.3333, 0.6667, 0.4372], ["N", 0.3333, 0.1667, 0.4372], ["N", 0.5, 0.5, 0.4372], ["N", 0.6667, 0.8333, 0.4372], ["N", 0.5, 0.0, 0.4372], ["N", 0.6667, 0.3333, 0.4372], ["N", 0.8333, 0.6667, 0.4372], ["N", 0.8333, 0.1667, 0.4372], ["Ga", 0.0, 0.5, 0.3936], ["Ga", 0.1667, 0.8333, 0.3936], ["Ga", 0.0, 0.0, 0.3936], ["Ga", 0.1667, 0.3333, 0.3936], ["Ga", 0.3333, 0.6667, 0.3936], ["Ga", 0.3333, 0.1667, 0.3936], ["Ga", 0.5, 0.5, 0.3936], ["Ga", 0.6667, 0.8333, 0.3936], ["Ga", 0.5, 0.0, 0.3936], ["Ga", 0.6667, 0.3333, 0.3936], ["Ga", 0.8333, 0.6667, 0.3936], ["Ga", 0.8333, 0.1667, 0.3936], ["N", 0.1667, 0.6667, 0.3793], ["N", 0.3333, 1.0, 0.3793], ["N", 0.1667, 0.1667, 0.3793], ["N", 0.3333, 0.5, 0.3793], ["N", 0.5, 0.8333, 0.3793], ["N", 0.5, 0.3333, 0.3793], ["N", 0.6667, 0.6667, 0.3793], ["N", 0.8333, 1.0, 0.3793], ["N", 0.6667, 0.1667, 0.3793], ["N", 0.8333, 0.5, 0.3793], ["N", 0.0, 0.8333, 0.3793], ["N", 1.0, 0.3333, 0.3793], ["H", 0.3333, 1.0, 0.3566], ["H", 0.1667, 0.1667, 0.3566], ["H", 0.3333, 0.5, 0.3566], ["H", 0.5, 0.8333, 0.3566], ["H", 0.6667, 0.6667, 0.3566], ["H", 0.6667, 0.1667, 0.3566], ["H", 0.8333, 0.5, 0.3566], ["H", 0.0, 0.8333, 0.3566], ["H", 1.0, 0.3333, 0.3566], ["Ga", 0.001, 0.4896, 0.0008], ["Ga", 0.147, 0.8134, 0.001], ["Ga", 0.9955, 0.9959, 0.0026], ["Ga", 0.1624, 0.3245, 1.0], ["Ga", 0.3302, 0.6631, 0.9991], ["Ga", 0.3303, 0.1569, 0.9985], ["Ga", 0.4922, 0.4942, 0.9992], ["Ga", 0.6604, 0.8278, 0.0028], ["Ga", 0.4949, 0.9934, 0.9995], ["Ga", 0.665, 0.333, 0.9985], ["Ga", 0.8235, 0.6651, 0.0036], ["Ga", 0.8255, 0.1586, 0.9994], ["N", 0.1632, 0.6575, 0.0151], ["N", 0.3228, 0.9867, 0.0129], ["N", 0.167, 0.1608, 0.0141], ["N", 0.3264, 0.4944, 0.014], ["N", 0.4947, 0.8298, 0.0149], ["N", 0.4958, 0.3268, 0.013], ["N", 0.6547, 0.6582, 0.0161], ["N", 0.8287, 0.9961, 0.0153], ["N", 0.6601, 0.164, 0.0134], ["N", 0.8329, 0.498, 0.0134], ["N", 0.9924, 0.8289, 0.0163], ["N", 0.995, 0.3216, 0.0148], ["Ga", 0.1669, 0.6654, 0.058], ["Ga", 0.3321, 0.9984, 0.057], ["Ga", 0.1676, 0.1667, 0.0577], ["Ga", 0.3325, 0.4997, 0.0573], ["Ga", 0.4986, 0.8329, 0.058], ["Ga", 0.4996, 0.3326, 0.057], ["Ga", 0.6643, 0.6652, 0.0587], ["Ga", 0.8329, 0.0003, 0.0583], ["Ga", 0.6658, 0.1665, 0.0572], ["Ga", 0.8333, 0.4991, 0.0575], ["Ga", 0.9997, 0.8333, 0.059], ["Ga", 0.9996, 0.3315, 0.0578], ["N", 0.0, 0.5, 0.0721], ["N", 0.1667, 0.8333, 0.0721], ["N", 0.0, 0.0, 0.0721], ["N", 0.1667, 0.3333, 0.0721], ["N", 0.3333, 0.6667, 0.0721], ["N", 0.3333, 0.1667, 0.0721], ["N", 0.5, 0.5, 0.0721], ["N", 0.6667, 0.8333, 0.0721], ["N", 0.5, 0.0, 0.0721], ["N", 0.6667, 0.3333, 0.0721], ["N", 0.8333, 0.6667, 0.0721], ["N", 0.8333, 0.1667, 0.0721], ["Ga", 0.0, 0.5, 0.1157], ["Ga", 0.1667, 0.8333, 0.1157], ["Ga", 0.0, 0.0, 0.1157], ["Ga", 0.1667, 0.3333, 0.1157], ["Ga", 0.3333, 0.6667, 0.1157], ["Ga", 0.3333, 0.1667, 0.1157], ["Ga", 0.5, 0.5, 0.1157], ["Ga", 0.6667, 0.8333, 0.1157], ["Ga", 0.5, 0.0, 0.1157], ["Ga", 0.6667, 0.3333, 0.1157], ["Ga", 0.8333, 0.6667, 0.1157], ["Ga", 0.8333, 0.1667, 0.1157], ["N", 0.1667, 0.6667, 0.13], ["N", 0.3333, 1.0, 0.13], ["N", 0.1667, 0.1667, 0.13], ["N", 0.3333, 0.5, 0.13], ["N", 0.5, 0.8333, 0.13], ["N", 0.5, 0.3333, 0.13], ["N", 0.6667, 0.6667, 0.13], ["N", 0.8333, 1.0, 0.13], ["N", 0.6667, 0.1667, 0.13], ["N", 0.8333, 0.5, 0.13], ["N", 0.0, 0.8333, 0.13], ["N", 1.0, 0.3333, 0.13], ["Ga", 0.1667, 0.6667, 0.1736], ["Ga", 0.3333, 1.0, 0.1736], ["Ga", 0.1667, 0.1667, 0.1736], ["Ga", 0.3333, 0.5, 0.1736], ["Ga", 0.5, 0.8333, 0.1736], ["Ga", 0.5, 0.3333, 0.1736], ["Ga", 0.6667, 0.6667, 0.1736], ["Ga", 0.8333, 1.0, 0.1736], ["Ga", 0.6667, 0.1667, 0.1736], ["Ga", 0.8333, 0.5, 0.1736], ["Ga", 0.0, 0.8333, 0.1736], ["Ga", 1.0, 0.3333, 0.1736], ["N", 0.0, 0.5, 0.1878], ["N", 0.1667, 0.8333, 0.1878], ["N", 0.0, 0.0, 0.1878], ["N", 0.1667, 0.3333, 0.1878], ["N", 0.3333, 0.6667, 0.1878], ["N", 0.3333, 0.1667, 0.1878], ["N", 0.5, 0.5, 0.1878], ["N", 0.6667, 0.8333, 0.1878], ["N", 0.5, 0.0, 0.1878], ["N", 0.6667, 0.3333, 0.1878], ["N", 0.8333, 0.6667, 0.1878], ["N", 0.8333, 0.1667, 0.1878], ["Ga", 0.0, 0.5, 0.2314], ["Ga", 0.1667, 0.8333, 0.2314], ["Ga", 0.0, 0.0, 0.2314], ["Ga", 0.1667, 0.3333, 0.2314], ["Ga", 0.3333, 0.6667, 0.2314], ["Ga", 0.3333, 0.1667, 0.2314], ["Ga", 0.5, 0.5, 0.2314], ["Ga", 0.6667, 0.8333, 0.2314], ["Ga", 0.5, 0.0, 0.2314], ["Ga", 0.6667, 0.3333, 0.2314], ["Ga", 0.8333, 0.6667, 0.2314], ["Ga", 0.8333, 0.1667, 0.2314], ["N", 0.1667, 0.6667, 0.2457], ["N", 0.3333, 1.0, 0.2457], ["N", 0.1667, 0.1667, 0.2457], ["N", 0.3333, 0.5, 0.2457], ["N", 0.5, 0.8333, 0.2457], ["N", 0.5, 0.3333, 0.2457], ["N", 0.6667, 0.6667, 0.2457], ["N", 0.8333, 1.0, 0.2457], ["N", 0.6667, 0.1667, 0.2457], ["N", 0.8333, 0.5, 0.2457], ["N", 0.0, 0.8333, 0.2457], ["N", 1.0, 0.3333, 0.2457], ["H", 0.3333, 1.0, 0.2684], ["H", 0.1667, 0.1667, 0.2684], ["H", 0.3333, 0.5, 0.2684], ["H", 0.5, 0.8333, 0.2684], ["H", 0.6667, 0.6667, 0.2684], ["H", 0.6667, 0.1667, 0.2684], ["H", 0.8333, 0.5, 0.2684], ["H", 0.0, 0.8333, 0.2684], ["H", 1.0, 0.3333, 0.2684], ["O", 0.0104, 0.4965, 0.6668], ["O", 0.1704, 0.2731, 0.7185], ["O", 0.7212, 0.8614, 0.7251], ["O", 0.2196, 0.373, 0.6636], ["O", 0.5758, 0.974, 0.7831], ["O", 0.3733, 0.8023, 0.8376], ["Lu", 0.7583, 0.5186, 0.699], ["Lu", 0.2769, 0.9051, 0.9386], ["O", 0.7258, 0.6039, 0.8443], ["Lu", 0.2134, 0.0079, 0.6898], ["O", 0.3439, 0.7002, 0.6668], ["O", 0.8035, 0.675, 0.9629], ["Lu", 0.3116, 0.4913, 0.9325], ["O", 0.0479, 0.9502, 0.7256], ["O", 0.993, 0.4621, 0.9603], ["O", 0.9837, 0.1078, 0.7703], ["O", 0.2347, 0.437, 0.8355], ["Lu", 0.5177, 0.824, 0.9297], ["O", 0.0134, 0.8309, 0.8449], ["Lu", 0.0432, 0.2692, 0.8046], ["Lu", 0.1536, 0.2691, 0.8694], ["O", 0.8682, 0.2251, 0.7237], ["O", 0.5772, 0.0209, 0.7253], ["Hf", 0.826, 0.8376, 0.9393], ["Lu", 0.6538, 0.1683, 0.9305], ["Lu", 0.612, 0.3829, 0.8623], ["O", 0.0979, 0.7633, 0.9612], ["Lu", 0.174, 0.7949, 0.82], ["O", 0.5265, 0.0148, 0.667], ["O", 0.154, 0.9435, 0.9075], ["Hf", 0.0751, 0.8081, 0.7511], ["O", 0.4664, 0.4754, 0.9589], ["O", 0.7261, 0.8128, 0.7884], ["O", 0.9534, 0.237, 0.8489], ["O", 0.1425, 0.4415, 0.8966], ["O", 0.5714, 0.5065, 0.782], ["O", 0.9496, 0.6384, 0.727], ["O", 0.2462, 0.8667, 0.7212], ["O", 0.0345, 0.0159, 0.6659], ["Lu", 0.8563, 0.8712, 0.6897], ["Lu", 0.448, 0.986, 0.8698], ["Hf", 0.156, 0.143, 0.7505], ["O", 0.7097, 0.3528, 0.7321], ["O", 0.8085, 0.1544, 0.9588], ["O", 0.4367, 0.326, 0.8349], ["Lu", 0.9829, 0.296, 0.9325], ["O", 0.6029, 0.0029, 0.9014], ["Hf", 0.6473, 0.6842, 0.8784], ["O", 0.1359, 0.1455, 0.8311], ["O", 0.085, 0.4589, 0.7838], ["O", 0.9875, 0.9874, 0.9612], ["O", 0.9679, 0.7399, 0.7897], ["O", 0.158, 0.8316, 0.6636], ["Lu", 0.0387, 0.3287, 0.6909], ["Lu", 0.9182, 0.4022, 0.7511], ["O", 0.6645, 0.8271, 0.9622], ["Lu", 0.5709, 0.8356, 0.8177], ["Lu", 0.2568, 0.6101, 0.7595], ["O", 0.9357, 0.5621, 0.8991], ["Lu", 0.9441, 0.4196, 0.8663], ["O", 0.8657, 0.7526, 0.903], ["O", 0.3485, 0.1931, 0.6652], ["O", 0.6114, 0.505, 0.899], ["O", 0.2054, 0.0092, 0.7766], ["O", 0.5244, 0.2064, 0.8959], ["O", 0.6755, 0.3548, 0.9561], ["Hf", 0.0342, 0.7642, 0.8838], ["O", 0.8341, 0.2309, 0.7843], ["Lu", 0.8864, 0.5576, 0.9429], ["O", 0.1548, 0.3036, 0.9585], ["Lu", 0.5305, 0.3397, 0.7533], ["O", 0.1078, 0.505, 0.723], ["O", 0.3302, 0.1346, 0.9566], ["O", 0.7578, 0.3503, 0.8404], ["Lu", 0.4163, 0.9873, 0.7565], ["O", 0.3104, 0.0056, 0.838], ["Hf", 0.2959, 0.1443, 0.8132], ["O", 0.6787, 0.353, 0.6677], ["O", 0.7098, 0.8536, 0.9061], ["O", 0.1027, 0.6426, 0.8547], ["O", 0.4903, 0.1779, 0.7856], ["O", 0.8283, 0.2656, 0.9008], ["Lu", 0.3575, 0.3499, 0.6939], ["O", 0.6339, 0.0328, 0.8434], ["Lu", 0.5866, 0.674, 0.7517], ["Lu", 0.7947, 0.0535, 0.8761], ["O", 0.4233, 0.6852, 0.7275], ["O", 0.3014, 0.3037, 0.9069], ["O", 0.9956, 0.1286, 0.9036], ["O", 0.8261, 0.6859, 0.6676], ["O", 0.5003, 0.6336, 0.8444], ["Lu", 0.1525, 0.1184, 0.9306], ["O", 0.5637, 0.5005, 0.7168], ["O", 0.2338, 0.7811, 0.7743], ["O", 0.3211, 0.815, 0.9011], ["O", 0.4527, 0.6433, 0.9004], ["O", 0.4279, 0.6404, 0.7872], ["Lu", 0.2968, 0.6252, 0.8661], ["O", 0.6808, 0.8435, 0.6648], ["O", 0.2836, 0.2976, 0.7823], ["O", 0.3527, 0.1848, 0.7267], ["O", 0.7609, 0.8642, 0.8482], ["Hf", 0.8372, 0.7675, 0.8187], ["Lu", 0.4918, 0.3383, 0.9295], ["Lu", 0.1645, 0.6746, 0.6905], ["O", 0.34, 0.6695, 0.9583], ["Lu", 0.6626, 0.1779, 0.8099], ["O", 0.8489, 0.1848, 0.6659], ["Lu", 0.6873, 0.1872, 0.6932], ["Lu", 0.7663, 0.0415, 0.7543], ["O", 0.4886, 0.985, 0.9578], ["Lu", 0.5278, 0.8434, 0.6939], ["Hf", 0.4171, 0.4812, 0.812]]}, "definitions": "The barrier for holes is the channel's valence edge less the insulator's, and that for electrons is the insulator's conduction edge less the channel's. By our own rule, the glass's valence edge passes over one filled level for every 20 anions, which in oxides usually puts it 0.2 to 0.7 eV under the highest, and with nitrogen can put it further. Its conduction edge passes over up to as many empty levels that are spread over fewer than ten atoms.", "notes_on_the_results": {"known_limit": "Against 12 measured cases on GaN and SiC, ten of this method's conduction edges were within about 0.8 eV, as often high as low. MgO's was about 3 eV too low, and that of an oxide of Al and Ti 1.5 eV too high. So a change in the barrier for electrons between insulators was no better than predicting none. "}, "run_times": ["r²SCAN and HSE06 on the channel's crystal (4 atoms): 11 s on 16 vCPUs (Intel Xeon).", "melt, quench and vibrations of the glass with PET-MAD, 6 runs (104 atoms): 2,492 to 2,646 s each on 4 vCPUs (AMD EPYC).", "r²SCAN relaxation of the glass in the DFT code, 6 runs (104 atoms): 141 to 782 s each on 16 vCPUs (AMD EPYC, Intel Xeon).", "levels of the glass in the DFT code, once with HSE06 and twice with dielectric-dependent PBE0, 6 runs (104 atoms): 577 to 1,160 s each on 16 vCPUs (AMD EPYC, Intel Xeon).", "melt and quench of the insulator on the channel with PET-MAD, 10 runs (281 atoms): 1,081 to 1,818 s each on 16 vCPUs (AMD EPYC).", "r²SCAN relaxation of the stack in the DFT code, 10 runs (371 atoms): 365 to 853 s each on 16 vCPUs (AMD EPYC, Intel Xeon)."]}